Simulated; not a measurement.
{"formula": "ScCo12B6", "space_group": "R-3m", "property": "core-level shift in X-ray photoemission", "of": {"line": "Sc 2p", "reference": "scandium, in space group 194"}, "method": {"name": "r²SCAN without spin–orbit coupling, with a core electron lifted to the Fermi level on one atom in a supercell of 76 atoms, and the valence electrons relaxed (ΔSCF). Our own script subtracts the reference crystal's result", "program": "VASP 6.6.1", "known_error": "Our only tests on magnets were ten lines of Fe, Co, Ni, NiO, Co₃Sn₂S₂, CuBi₂O₄ and VN (to which r²SCAN gives moments), of which divalent Cu's lay 1.5 eV below the measured one, and the others from 0.7 below to 0.4 above, while in ionic oxides without moments most lines were about 1 eV too high."}, "notes": ["A positive shift is a higher binding energy than the reference's. The initial-state part is from the level's depth in the ground state, and the screening part is positive where the hole is screened less well than in the reference. Satellites, vibrations and surfaces are left out.", "The level's depth is from the crystal's own cell, and the screening part from two runs of the supercell with the same settings, with the hole and without. There the hole's atom is a species of its own, and the others may have softer PAW files.", "The reference was calculated at its measured structure.", "The remaining notes are on the crystal's structure and ground state.", "r²SCAN puts the magnetic metals Cr, Fe and Co too low in energy beside many of their compounds, so one that has been made can seem unstable, most of all where that element is among its competing phases.", "r²SCAN can give a metal moments that are too large, or that the real one lacks, and can choose the wrong order."], "caution": "The crystal's structure or ground state is in some doubt; see the notes after the results.", "values": {"binding_energy_from_the_fermi_level_eV": 399.42, "binding_energy_shift_eV": 1.12, "initial_state_part_eV": 1.15, "screening_part_eV": -0.03, "counted_from": "the Fermi level", "reference_counted_from": "the Fermi level"}, "structure": {"cell": {"a": 9.304, "c": 7.289}, "sites": [["Sc", "3a", 0, 0, 0], ["Co", "18g", 0.3685, 0, 0.5], ["Co", "18h", 0.0896, 0.9104, 0.3628], ["B", "18h", 0.151, 0.849, 0.6161]], "relaxed_in": "r²SCAN", "starting_structure": "a calculated one from the Alexandria database"}, "ground_state": {"method": "r²SCAN", "program": "our DFT code", "energy_above_hull_meV_per_atom": 66, "magnetic_order": "ferromagnetic", "kind_of_order_is_decided_in_this_method": false}, "notes_on_the_results": {"notes": ["The spins were started in the crystal's ferromagnetic order. The reference, scandium, is calculated with no moments allowed, so any shift includes what the moments themselves do. The hole changes its atom's valence moment from 0.2 to 1.3 μB. A real line then has satellites, and this is the energy of its best screened part.", "The remaining notes are on the crystal's structure and ground state.", "The magnetic order is undecided, since the lowest states are too close to rank with confidence."]}, "run_times": {"this_property": ["VASP, r²SCAN ground state with its core levels, 2 runs: 26 s (2 atoms, 5,200 k-points) and 24 min (19 atoms, 540 k-points, spin-polarised) on 16 vCPUs.", "VASP, r²SCAN ΔSCF core-level binding energy from a ground state and a core-hole run, 2 runs: 11 min (36 atoms, 48 k-points) and 33 min (76 atoms, 50 k-points, spin-polarised) on 16 vCPUs (Intel Xeon).", "Together these used 18 vCPU-hours.", "Its runs, timed or not, include those on its reference."]}}